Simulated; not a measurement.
{"formula": "Sr2BN2Cl", "space_group": "Pnma", "property": "vacancy", "of": {"defect": "Sr vacancy", "site": ["Sr", "4c", 0.1703, 0.25, 0.5596], "charge": 0}, "method": {"name": "r²SCAN supercell, relaxed in a fixed cell", "program": "dft", "known_error": "In 25 pure metals the vacancy's energy was 0.3 eV from the measured one on average and up to 1.1 eV off, and five vacancies other than O's in compounds with a gap were 0.2 to 1.1 eV too low; no alloy or metallic compound was checked, and of magnetic compounds only two oxides, whose O vacancies were 0.3 and 0.9 eV too high."}, "notes": ["It is in a supercell of 72 atoms that repeats every 10.1 Å.", "In the compound the chemical potential of Sr is at most its element's, and wherever it is lower, the vacancy costs less by as much.", "Only the neutral defect was calculated, though in a crystal with a gap a charged one may cost less.", "An element's sites are numbered in the order in which the structure lists them.", "The remaining notes are on the crystal's structure and ground state.", "The gap in r²SCAN is typically 20 to 30% too narrow, by our tests."], "caution": "Some of these results are doubtful; see the notes after them.", "values": {"formation_energy_with_its_atom_put_in_its_element_eV": 6.78, "the_same_with_no_atom_moved_eV": 7.47, "element_as": "fcc Sr (space group Fm-3m, ferromagnetic in r²SCAN, unlike the real metal; the moments lower that metal by about 8 meV per Sr atom)", "change_of_net_moment_muB": 2.0}, "structure": {"cell": {"a": 12.43, "b": 4.177, "c": 9.222}, "sites": [["Sr", "4c", 0.0876, 0.25, 0.1171], ["Sr", "4c", 0.1703, 0.25, 0.5596], ["B", "4c", 0.3338, 0.25, 0.3285], ["N", "4c", 0.2856, 0.25, 0.199], ["N", "4c", 0.3773, 0.25, 0.4624], ["Cl", "4c", 0.4376, 0.25, 0.8549]], "relaxed_in": "r²SCAN", "starting_structure": "a measured one from the Crystallography Open Database"}, "ground_state": {"method": "r²SCAN", "program": "dft", "energy_above_hull_meV_per_atom": 0, "magnetic_order": "none"}, "notes_on_the_results": {"notes": ["Of the sites that DFT relaxed, the cheapest is Sr2.", "Relaxing moves the nearest atoms: 3 N by 0.24 to 0.48 Å outwards; 1 B by 0.10 Å outwards; 1 Cl by 0.02 Å outwards. The distances that shorten by 0.4 Å or more, to under 3.6 Å, are 1 N–Sr from 3.62 to 3.18 Å and 2 Cl–N from 3.76 to 3.35 Å.", "The crystal's gap in r²SCAN is 3.22 eV, and the vacancy leaves 2.0 empty states about 0.2 eV above the valence band.", "Many real oxides, nitrides and halides trap a hole on one or two anions beside a cation's vacancy, and a functional without exact exchange tends to spread it. So such a vacancy's empty levels may lie much deeper in the gap, and nothing here shows that it is a shallow acceptor.", "A learned potential (PET-OMat) gave DFT its first guesses, and found no other low minimum by pushing the atoms around this vacancy. From the undistorted crystal, DFT reached the same energy. Eight further starting structures for DFT had a new bond between two of the vacancy's anions. Those gave no clearly lower form. Also relaxed: Sr1 from its first guess, 0.10 eV higher (its largest move is N's 0.44 Å and its shortest new contact is N–Sr at 3.22 Å); Sr2 from a starting structure with bonded anions, 1.05 eV higher (its largest move is N's 1.52 Å, its shortest new contact is N–N at 1.47 Å and its highest filled level lies about 0.5 eV above the valence band); Sr1 from a starting structure with bonded anions, 1.30 eV higher (its largest move is N's 1.31 Å, its shortest new contact is N–N at 1.47 Å and its highest filled level lies about 0.4 eV above the valence band); Sr1 from a starting structure with bonded anions, 1.64 eV higher; Sr2 from a starting structure with bonded anions, 1.72 eV higher; Sr1 from a starting structure with bonded anions, 1.74 eV higher."]}, "run_times": {"this_property": ["The learned potential PET-OMat, relaxations of a supercell with a vacancy (71 atoms, 2 defect positions): 2.5 min on 16 vCPUs (AMD EPYC).", "r²SCAN relaxation in a fixed cell, 20 runs (6 k-points): from 25 s (71 atoms, 5 steps) to 1.9 min (71 atoms, spin-polarised, 9 steps) on 16 vCPUs (AMD EPYC), summing to 22 min.", "r²SCAN single point, 43 runs: from 19 s (24 atoms, 48 k-points) to 2.0 min (71 atoms, 16 k-points, spin-polarised) on 16 vCPUs (AMD EPYC), summing to 35 min.", "r²SCAN single point (24 atoms, 18 k-points): 19 s on 4 vCPUs (AMD EPYC).", "Together these used 16 vCPU-hours.", "Its runs, timed or not, include those on the perfect crystal, but not any shared ones behind its element's energy."]}}